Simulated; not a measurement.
{"formula": "TaW3Mo8", "space_group": "Immm", "property": "optical response and colour of a metal", "method": {"name": "r²SCAN", "program": "dft", "known_error": "In our tests on 21 metals, its reflectance near 633 nm missed the measured one by 4 percentage points in the median, but by 19 to 28 in copper, TiN and AuAl₂, and in an earlier test by 38 in VN."}, "notes": ["The spectrum is that of independent particles, without local fields or spin–orbit coupling. The free electrons' damping isn't calculated, but taken as 0.1 eV. The transitions between bands are smeared by 0.1 eV, and their lifetimes, which would smooth peaks and dips, are left out.", "A reflectance is a flat surface's at normal incidence, and the colour is that of its mirror reflection in daylight. They and ε are means over polarisations. The film is free-standing and has that mean ε, and the sunlight is AM1.5G. The sphere is far smaller than the wavelength, and a value for a range is a mean over photon energy.", "The lowest plasmon is taken as the first energy at which ε₁ rises through zero with an ε₂ under 2, or under 5 if that zero is sharp. The strongest peak of energy loss can lie far higher. Over 8 eV ε₁ often grazes zero, so the plasmon can be many eV wide, and another zero could have counted. Its energy hasn't been tested against measurement."], "caution": "The crystal's structure or ground state is in some doubt; see the notes after the results.", "structure": {"cell": {"a": 4.471, "b": 8.958, "c": 9.509}, "sites": [["Ta", "2a", 0, 0, 0], ["W", "2d", 0.5, 0, 0.5], ["W", "4h", 0, 0.2493, 0.5], ["Mo", "4i", 0, 0, 0.3333], ["Mo", "4j", 0.5, 0, 0.1692], ["Mo", "8l", 0, 0.2518, 0.1676]], "relaxed_in": "r²SCAN", "starting_structure": "a guess, made by putting other elements into another crystal's structure, and relaxing or resizing it with learned potentials"}, "values": {"unscreened_plasma_energy_of_free_electrons_eV": 7.25, "polarisation_of_plasmon_and_onset": "none, as they are those of the mean ε", "lowest_plasmon_eV": 10.85, "interband_onset_eV": null, "reflectance_percent": {"450 nm": 58, "550 nm": 56, "633 nm": 59, "650 nm": 60}, "permittivity_at_633_nm": {"ε1": -0.47, "ε2": 27}, "interband_ε2": {"0.5 eV": 33, "0.75 eV": 24, "1 eV": 23, "1.25 eV": 24, "1.5 eV": 29, "2 eV": 26, "3 eV": 25, "5 eV": 24}, "plasmonic_quality_−ε1/ε2_at_633_nm": 0.02, "colour_CIELAB": {"L*": 80, "a*": 3, "b*": -1, "C*": 3}, "sunlight_absorbed_by_an_opaque_piece_percent": 35, "daylight_through_a_10_nm_film_percent": 16, "width_of_hyperbolic_range_eV": 0.0, "absorption_of_a_small_sphere_in_water_um2_per_um3": {"400 to 700 nm": 9.4, "700 to 1350 nm": 4.4}, "mean_interband_ε2_from_800_to_2500_nm": 25}, "ground_state": {"method": "r²SCAN", "program": "dft", "energy_above_hull_meV_per_atom": 3, "magnetic_order": "none"}, "notes_on_the_results": {"notes": ["The free electrons' plasma energy is 7.25 eV (7.3 along a, 7.2 along b and 7.2 along c). The mean ε₁ first rises through zero at 1.48 eV, but with an ε₂ of 30 that is too damped to count as a plasmon. The lowest zero that is sharp, or has little loss, is the plasmon at 10.85 eV.", "Up to 8 eV, the mean ε₂ of the transitions between bands has local peaks of 31 at 1.7 eV and 26 at 4.8 eV. It is already over 1 at 0.3 eV, the lowest energy that is looked at, so no onset is given. A clear window, in which it stays under 1 just above the plasmon, is looked for only where the plasmon lies under 5 eV.", "At 633 nm, by axis, ε is −0.94 + 27i along a, −0.98 + 26i along b and 0.52 + 29i along c.", "The absorption of a small sphere of it in water has no strong, clear peak between 0.5 and 5 eV, but rises to 21 μm² per μm³ by 5 eV. The sphere's plasmon needs ε₁ near −3.5 and a small ε₂.", "From 3.39 eV to 3.77 eV, ε₁ is negative for one polarisation and positive for another, and that is the widest of several such stretches. But to count as hyperbolic it has to be larger in size than ε₂ in both, and no such range is 0.05 eV wide. Within that stretch it comes nearest at 3.60 eV, where ε is −0.57 + 20i along a, −0.46 + 20i along b and 0.60 + 20i along c.", "The remaining notes are on the crystal's structure and ground state.", "Learned potentials relaxed some other structures of this formula and put them higher, and DFT didn't calculate them, so one may still be lower."]}, "run_times": {"this_property": ["r²SCAN single point with independent-particle optics (12 atoms, 320 k-points, 80-point k-mesh for the optics, 203 bands, k·p interpolation between the k-points): 4.2 min on 4 vCPUs (AMD EPYC)."]}}